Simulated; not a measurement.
{"subject": "Diffusion of one Sn adatom at a close-packed step of Ag(100)", "series": ["Adatoms at a close-packed step of Ag(100), in which the adatom changes", "Sn adatoms at a close-packed step of metals' fcc (100) faces, in which the substrate's metal changes"], "substrate": "The cell has Ag₈₀ and one adatom, in 11.53 × 13.21 Å at 84°, and is 24.0 Å high. It was cut from the fcc crystal (a = 4.077 Å in r²SCAN+rVV10), with close-packed rows along x, and its lowest 40 atoms are held. The slab is the vicinal (9 1 1) face, whose straight steps have no kinks and lie only four or five rows apart. The clean slab was relaxed in each semilocal method, also from one random shake, which found nothing lower by over 0.02 eV. No other reconstruction was tried, whatever the real face does.", "method": {"r²SCAN+rVV10": "Plane-wave PAW in the DFT code, with a cutoff of 450 eV (the middle of a smooth one), 3 × 3 k-points centred on Γ, Gaussian smearing of 0.15 eV extrapolated to zero, and a dipole correction. Sites and saddles were run without spin, unless a test of each found a lower magnetic state. Each site and saddle is converged to 0.03 eV/Å on DFT's own forces, and each saddle's DFT curvature along its path is negative or nearly zero, unless a doubt says otherwise. Forces had an SCF tolerance of 1e-6 eV an atom, which is looser than the default. Each energy had the default, and the program's search for lower electronic states.", "PBEsol": "Converged in the same way at its own lattice constant (-0.6%), with a cutoff of 420 eV. Its points began at r²SCAN+rVV10's, and it had no search of its own for other sites or paths.", "RPBE": "Converged in the same way at its own lattice constant (+3.3%), with a cutoff of 420 eV. Its points began at r²SCAN+rVV10's, and it had no search of its own for other sites or paths.", "search": "The learned potential PET-MAD-S v1.6.0, corrected to this case's 28 r²SCAN+rVV10 points, proposed the structures. From 19 unlike places it found 4 sites and traced 6 paths between sites, and 1 exchange with one surface atom, of which DFT followed the lowest if it came within about 0.6 eV of the hops. Every energy here is DFT's, but which sites a saddle joins, and the stability of each point in other directions, rest on that corrected potential.", "left_out": "The energies have no zero-point or thermal part, and no spin–orbit coupling. The cell is neutral, and the surface has no defects but those named."}, "known_errors": ["Against 5 measured barriers along steps, r²SCAN+rVV10's median error is 35% (0.27 eV), and against 10 measured Ehrlich–Schwoebel barriers it is 0.15 eV (120% of their mean size), with 0.68 eV the worst. PBEsol's are 39% and 136%, and RPBE's 30% and 98%. Always guessing the median measured value would err by 18% and 0.05 eV (44%), so both miss our marks. It was noticed afterwards that one measured descent probably counts from a trap at the step's brink. Counted so, r²SCAN+rVV10's median error falls to 0.10 eV (85%), which still misses. Real steps have kinks, at which descent can be easier. On flat faces, mostly of metals, r²SCAN+rVV10's barriers have a median error of 26% against 87 measurements, which misses our mark of 20%.", "Against 26 measured adsorption energies of metal atoms, nearly all on metals, r²SCAN+rVV10's median error is 26% (0.53 eV; always guessing the measured median gives 15%), and it binds too strongly in 21. That misses our mark of 10%.", "A harder search from other starts, begun on another potential, was made for 7 random cases of this sort (1 slower one had not ended, and may do worse). It changed none of 27 barriers by over 0.03 eV, and 1 more had a value in only one of the searches. Rearranged structures are only met by chance, and it met one over 0.1 eV below the usual search's lowest in none of those cases.", "In 4 random cases at steps, one more layer with a finer k-mesh and more vacuum changed barriers by a mean of 0.02 eV (4% of their mean size) and at most 0.05 eV, and adsorption energies by a mean of 0.01 eV (1% or less of their mean size) and at most 0.01 eV. It changed one case's Ehrlich–Schwoebel barriers by more, from +0.09 to -0.06 eV by a hop, and from -0.07 to -0.16 by exchange. Wider terraces weren't tried. "], "meanings": "An adsorption energy is from the clean slab and the free atom, and is negative where the atom binds. The terrace's hop runs along the step, between the first and second rows behind the edge's own. A barrier for descending counts from the lowest site at the brink, or from the terrace's if the brink has none. An Ehrlich–Schwoebel barrier is the descent's saddle less that of the terrace's hop. In an exchange the adatom takes the place of an atom of the edge, and pushes it out to the step's foot. Exchange on the terrace and along the foot isn't covered, though on some (100) faces it is the terrace's easier move.", "energies_eV": {"barrier for hopping on the terrace": {"r²SCAN+rVV10": 0.627, "PBEsol": 0.641, "RPBE": 0.561}, "barrier for hopping along the step's foot": {"r²SCAN+rVV10": 0.323, "PBEsol": 0.334, "RPBE": 0.288}, "barrier for descending by a hop": {"r²SCAN+rVV10": 0.978, "PBEsol": 0.99, "RPBE": 0.837}, "Ehrlich–Schwoebel barrier, by a hop": {"r²SCAN+rVV10": 0.382, "PBEsol": 0.367, "RPBE": 0.303}, "barrier for descending by exchange": {"r²SCAN+rVV10": 0.345, "PBEsol": 0.377, "RPBE": 0.258}, "Ehrlich–Schwoebel barrier, by exchange": {"r²SCAN+rVV10": -0.252, "PBEsol": -0.246, "RPBE": -0.275}, "energy at the step's foot, from the terrace": {"r²SCAN+rVV10": -0.292, "PBEsol": -0.3, "RPBE": -0.179}, "adsorption energy at the step's foot": {"r²SCAN+rVV10": -3.788, "PBEsol": -3.995, "RPBE": -2.871}}, "agreement_between_methods": ["The barrier for hopping along the step's foot spans 0.046 eV among these 3 methods, or 15% of their mean size.", "The adsorption energy at the step's foot spans 1.124 eV among these 3 methods, or 32% of their mean size.", "Of descent by a hop and descent by exchange, descent by exchange is lower in r²SCAN+rVV10, PBEsol and RPBE.", "They agree on the sign of each energy that more than one of them gives."], "rates_per_second": {"about": "At 25, 100, 250 and 400 °C, for crossing one copy of that saddle from the site that its barrier counts from, by transition-state theory with no tunnelling or recrossing. Every method takes r²SCAN+rVV10's prefactors, which treat the adatom alone, on a held slab, as a quantum harmonic oscillator. The prefactors haven't been checked against measurements, and an error of 0.1 eV in a barrier changes a rate 49-fold at 25 °C and 5.6-fold at 400 °C.", "hopping on the terrace": {"prefactor": "2.3e12, 2.3e12, 2.3e12, 2.3e12 (from vibrations of 2.6, 2.6 and 3.4 THz at the site, and 2.7 and 3.9 THz across the saddle)", "r²SCAN+rVV10": "5.7e1, 7.7e3, 2.1e6, 4.6e7", "PBEsol": "3.3e1, 5.0e3, 1.5e6, 3.6e7", "RPBE": "7.5e2, 6.0e4, 9.0e6, 1.4e8", "fastest_over_slowest": "23, 12, 5.9, 4"}, "hopping along the step's foot": {"prefactor": "2.2e12, 2.2e12, 2.2e12, 2.2e12 (from vibrations of 2.2, 2.8 and 3.1 THz at the site, and 2.5 and 3.5 THz across the saddle)", "r²SCAN+rVV10": "7.7e6, 9.6e7, 1.7e9, 8.4e9", "PBEsol": "5.0e6, 6.8e7, 1.3e9, 7.0e9", "RPBE": "3.0e7, 2.9e8, 3.7e9, 1.5e10", "fastest_over_slowest": "6, 4.2, 2.8, 2.2"}, "descending by a hop": {"prefactor": "2.2e12, 2.2e12, 2.2e12, 2.2e12 (from vibrations of 2.5, 2.6 and 3.4 THz at the site, and 2.6 and 3.9 THz across the saddle)", "r²SCAN+rVV10": "6.5e-5, 1.4e-1, 8.3e2, 1.0e5", "PBEsol": "4.1e-5, 9.4e-2, 6.4e2, 8.5e4", "RPBE": "1.6e-2, 1.1e1, 1.9e4, 1.2e6", "fastest_over_slowest": "3.9e2, 1.2e2, 30, 14"}, "descending by exchange": {"prefactor": "2.3e12, 2.3e12, 2.3e12, 2.3e12 (assumed to be that for hopping on the terrace, so these rates may be tenfold off or more)", "r²SCAN+rVV10": "3.4e6, 5.0e7, 1.1e9, 5.9e9", "PBEsol": "9.7e5, 1.8e7, 5.3e8, 3.4e9", "RPBE": "9.9e7, 7.5e8, 7.4e9, 2.7e10", "fastest_over_slowest": "1.0e2, 40, 14, 7.8"}}, "sites_and_saddles_in_r²SCAN+rVV10": {"terrace site": {"nearest_neighbours_A": "1 Ag at 2.74, 1 Ag at 2.75, 2 Ag at 2.76", "distance_beyond_the_edge's_row_A": -4.29, "height_over_the_edge's_row_A": 1.85, "most_displaced_atom_of_the_slab": "Ag, by 0.10 Å", "adatom's_Bader_charge_e": 0.29, "adatom's_Hirshfeld_moment_muB": 0.0, "change_in_the_work_function_eV": 0.11, "atoms_around_the_adatom_A": "Sn 0.00 0.00 0.00; Ag -1.50 -1.18 -1.97; Ag 1.52 -1.19 -1.96; Ag 1.50 1.75 -1.50; Ag -1.50 1.76 -1.50; Ag 0.00 0.61 -3.74"}, "saddle on the terrace": {"energy_over_the_terrace_site_eV": 0.627, "nearest_neighbours_A": "2 Ag at 2.63", "distance_beyond_the_edge's_row_A": -4.27, "height_over_the_edge's_row_A": 2.08, "most_displaced_atom_of_the_slab": "Ag, by 0.20 Å", "adatom's_Bader_charge_e": 0.3, "adatom's_Hirshfeld_moment_muB": 0.0, "change_in_the_work_function_eV": 0.06, "adatom's_rough_share_of_the_motion_along_the_path": 0.93, "atoms_around_the_adatom_A": "Sn 0.00 0.00 0.00; Ag 0.00 -1.24 -2.31; Ag 0.01 1.91 -1.82; Ag -2.83 -1.10 -2.16; Ag -2.83 1.71 -1.72; Ag 2.85 1.70 -1.72; Ag 2.85 -1.11 -2.16"}, "site at the brink": {"energy_over_the_terrace_site_eV": 0.031, "nearest_neighbours_A": "1 Ag at 2.75, 3 Ag at 2.76", "distance_beyond_the_edge's_row_A": -1.36, "height_over_the_edge's_row_A": 1.84, "most_displaced_atom_of_the_slab": "Ag, by 0.10 Å", "adatom's_Bader_charge_e": 0.28, "adatom's_Hirshfeld_moment_muB": 0.0, "change_in_the_work_function_eV": 0.16, "atoms_around_the_adatom_A": "Sn 0.00 0.00 0.00; Ag 1.48 1.71 -1.57; Ag 1.49 -1.26 -1.95; Ag -1.49 -1.26 -1.95; Ag -1.50 1.71 -1.57; Ag 0.00 0.57 -3.74"}, "saddle of the descent by a hop": {"energy_over_the_terrace_site_eV": 1.009, "nearest_neighbours_A": "2 Ag at 2.62", "distance_beyond_the_edge's_row_A": 0.71, "height_over_the_edge's_row_A": 1.93, "most_displaced_atom_of_the_slab": "Ag, by 0.14 Å", "adatom's_Bader_charge_e": 0.35, "adatom's_Hirshfeld_moment_muB": 0.0, "change_in_the_work_function_eV": 0.07, "adatom's_rough_share_of_the_motion_along_the_path": 0.96, "atoms_around_the_adatom_A": "Sn 0.00 0.00 0.00; Ag -1.57 -0.42 -2.05; Ag 1.57 -0.42 -2.06; Ag 0.00 1.45 -3.56; Ag 1.44 -3.21 -2.38; Ag -1.44 -3.22 -2.38"}, "saddle of the descent by exchange": {"energy_over_the_terrace_site_eV": 0.376, "nearest_neighbours_A": "1 Ag at 2.66, 1 Ag at 2.67, 1 Ag at 2.75, 1 Ag at 3.06", "distance_beyond_the_edge's_row_A": -0.87, "height_over_the_edge's_row_A": 1.31, "most_displaced_atom_of_the_slab": "Ag, by 1.48 Å, with its neighbours 1 Sn at 2.67, 1 Ag at 2.68, 1 Ag at 2.76, 1 Ag at 2.95 Å", "adatom's_Bader_charge_e": 0.29, "adatom's_Hirshfeld_moment_muB": 0.0, "change_in_the_work_function_eV": 0.08, "adatom's_rough_share_of_the_motion_along_the_path": 0.48, "atoms_around_the_adatom_A": "Sn 0.00 0.00 0.00; Ag -0.88 -1.97 -1.56; Ag -0.89 2.44 -0.64; Ag 2.22 1.19 -1.12; Ag 2.06 -1.70 -1.49; Ag 0.66 0.02 -3.26; Ag -3.49 1.12 -1.13; Ag -2.14 0.00 -3.27; Ag 0.71 2.86 -2.84"}, "site at the step's foot": {"energy_over_the_terrace_site_eV": -0.292, "nearest_neighbours_A": "4 Ag at 2.81, 1 Ag at 2.87", "distance_beyond_the_edge's_row_A": 2.92, "height_over_the_edge's_row_A": -0.05, "most_displaced_atom_of_the_slab": "Ag, by 0.10 Å", "adatom's_Bader_charge_e": 0.26, "adatom's_Hirshfeld_moment_muB": 0.0, "change_in_the_work_function_eV": 0.07, "atoms_around_the_adatom_A": "Sn 0.00 0.00 0.00; Ag -1.52 -1.08 -2.10; Ag -1.48 1.78 -1.60; Ag 1.52 -1.09 -2.10; Ag 1.48 1.78 -1.60; Ag 0.00 -2.84 -0.38; Ag 0.00 0.63 -3.86; Ag -2.89 -2.88 -0.39; Ag 2.89 -2.89 -0.39"}, "saddle along the step's foot": {"energy_over_the_terrace_site_eV": 0.031, "nearest_neighbours_A": "1 Ag at 2.69, 1 Ag at 2.80, 2 Ag at 2.91", "distance_beyond_the_edge's_row_A": 2.62, "height_over_the_edge's_row_A": 0.31, "most_displaced_atom_of_the_slab": "Ag, by 0.25 Å", "adatom's_Bader_charge_e": 0.27, "adatom's_Hirshfeld_moment_muB": 0.0, "change_in_the_work_function_eV": 0.09, "adatom's_rough_share_of_the_motion_along_the_path": 0.92, "atoms_around_the_adatom_A": "Sn 0.00 0.00 0.00; Ag 0.00 -0.76 -2.58; Ag 0.00 2.08 -1.87; Ag 1.43 -2.44 -0.67; Ag -1.43 -2.45 -0.67; Ag -2.88 -0.67 -2.32; Ag 2.88 -0.68 -2.33; Ag 2.88 2.13 -1.93; Ag -2.88 2.13 -1.93"}}, "clean_surface": {"work_function_eV": {"r²SCAN+rVV10": 4.22, "PBEsol": 4.33, "RPBE": 3.98}}, "free_atom": {"moment_muB": {"r²SCAN+rVV10": 2.0, "PBEsol": 2.0, "RPBE": 2.0}, "has_fractional_occupations_in": ["PBEsol"]}, "run_times": ["r²SCAN+rVV10 relaxation of a bulk metal in the DFT code (1 atoms): 8 s on 8 vCPUs (AMD EPYC).", "r²SCAN+rVV10 relaxation of a clean slab (80 atoms): 482 s on 16 vCPUs (AMD EPYC).", "search for sites and paths on the learned potential PET-MAD-S v1.6.0 (81 atoms): 391 s on 8 vCPUs (Intel Xeon).", "r²SCAN+rVV10 single points that steer the search in the DFT code, 4 runs (81 atoms): 17 to 19 s each on one H100.", "search for sites and paths on the learned potential PET-MAD-S v1.6.0, corrected to the DFT points so far, 2 runs (81 atoms): 388 to 512 s each on 8 vCPUs (AMD EPYC, Intel Xeon).", "r²SCAN+rVV10 points that settle a minimum, and its search for lower states, in the DFT code, 3 runs (81 atoms): 38 to 68 s each on one H100.", "r²SCAN+rVV10 points that settle a saddle, and its search for lower states, in the DFT code, 4 runs (81 atoms): 40 to 58 s each on one H100.", "r²SCAN+rVV10 single point of a clean slab, with the search for lower states, in the DFT code (80 atoms): 451 s on 16 vCPUs (AMD EPYC).", "r²SCAN+rVV10 states of a free atom in the DFT code (1 atoms): 148 s on 8 vCPUs (AMD EPYC).", "r²SCAN+rVV10 single points for the adatom's vibrations in the DFT code, 6 runs (81 atoms): 24 to 33 s each on one H100.", "PBEsol relaxation of a bulk metal in the DFT code (1 atoms): 8 s on 8 vCPUs (AMD EPYC).", "PBEsol relaxation of a clean slab, 2 runs (80 atoms): 33 to 220 s each on 16 vCPUs (AMD EPYC).", "PBEsol single point of a clean slab, with the search for lower states, in the DFT code (80 atoms): 230 s on 16 vCPUs (AMD EPYC).", "PBEsol states of a free atom in the DFT code (1 atoms): 70 s on 8 vCPUs (AMD EPYC).", "PBEsol points that settle a minimum, and its search for lower states, in the DFT code, 3 runs (81 atoms): 30 to 33 s each on one H100.", "PBEsol points that settle a saddle, and its search for lower states, in the DFT code, 4 runs (81 atoms): 29 to 42 s each on one H100.", "RPBE relaxation of a bulk metal in the DFT code (1 atoms): 8 s on 8 vCPUs (AMD EPYC).", "RPBE relaxation of a clean slab, 2 runs (80 atoms): 33 to 305 s each on 16 vCPUs (AMD EPYC).", "RPBE single point of a clean slab, with the search for lower states, in the DFT code (80 atoms): 247 s on 16 vCPUs (AMD EPYC).", "RPBE states of a free atom in the DFT code (1 atoms): 39 s on 8 vCPUs (AMD EPYC).", "RPBE points that settle a minimum, and its search for lower states, in the DFT code, 3 runs (81 atoms): 25 to 43 s each on one H100.", "RPBE points that settle a saddle, and its search for lower states, in the DFT code, 4 runs (81 atoms): 38 to 43 s each on one H100."]}